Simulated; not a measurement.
{"formula": "Sn0.485Zr0.515Se2", "space_group": "P-3m1", "property": "random alloy", "of": {"alloy": "Sn1-xZrxSe2", "x": 0.515}, "method": {"name": "r²SCAN+rVV10 on a special quasirandom cell of 99 atoms, at 0 K and without the entropy of mixing; the gap is HSE06's without spin–orbit coupling, self-consistent on one k-point, plus what a dense mesh adds in the end members, and with degenerate band edges averaged", "program": "The DFT code, and icet 4.0 for the arrangement", "known_error": "In our tests on 27 semiconductors to which it gave under 1 eV, HSE06 missed the measured gap by 0.2 eV on average."}, "notes": ["The distances are means over each shared site's 6 nearest atoms.", "Coordinates of k are in the reciprocal axes of the conventional cell."], "caution": "Some of these results are doubtful; see the notes after them.", "structure": {"cell": {"a": 3.818, "c": 6.239}, "sites": [[{"Sn": 0.485, "Zr": 0.515}, "1a", 0, 0, 0], ["Se", "2d", "1/3", "2/3", 0.2522]], "relaxed_in": "r²SCAN+rVV10", "starting_structure": "one between the relaxed SnSe2 and ZrSe2, both begun in the structure of SnSe2, which is a measured one from the Crystallography Open Database"}, "values": {"band_gap_eV": 0.77, "band_gap_with_spin_orbit_eV": null, "gap_type": null, "bowing_at_this_x_eV": null, "end_members_gaps_in_this_structure_eV": {"SnSe2": 1.3, "ZrSe2": 0.96}, "mixing_energy_meV_per_atom": 46.2, "interaction_parameter_eV_per_shared_site": 0.554, "formation_energy_eV_per_atom": -0.978, "density_g_per_cm3": 5.53, "volume_Å3_per_atom": 26.25, "volume_above_vegards_law_percent": 1.1, "mean_nearest_neighbour_distances_Å": {"Sn–Se": 2.71, "Zr–Se": 2.7}}, "ground_state": {"method": "r²SCAN+rVV10", "program": "dft", "energy_above_hull_meV_per_atom": 46}, "notes_on_the_results": {"notes": ["The conduction bottom has only 26% of its weight near k = (0, 0.47, 0.35), unlike an end member's, so the gap counts as neither direct nor indirect. It may be narrower in a larger cell.", "The gap with spin–orbit coupling has no value, since the coupling may have inverted r²SCAN+rVV10's bands, whose gap is 0.36 eV without it. Taken as it stands, the coupling's change of −0.08 eV would give 0.69 eV.", "The bowing has no value, since a band edge is unlike the end members'. Taken as they stand, the gaps would give 1.81 eV.", "That figure is of the gap from Γ to near k = (0, 0.47, 0.35), which is 1.45 eV in SnSe2 and 1.01 in ZrSe2.", "The structure is the supercell's average, in SnSe2's symmetry, and the atoms lie up to 0.18 Å from its sites. A learned potential took the relaxation's first steps, and DFT finished it.", "The formation energy is relative to grey Sn, ω-Zr (lower in r²SCAN+rVV10 than its usual form) and trigonal Se."]}, "run_times": {"this_property": ["r²SCAN+rVV10 single point, 2 runs (3 atoms): 3 s (196 k-points) and 4 s (144 k-points, spin-polarised) on 4 vCPUs.", "r²SCAN+rVV10 relaxation, 2 runs (3 atoms): 6 s (144 k-points, 6 steps) and 9 s (576 k-points, 4 steps) on 4 vCPUs.", "r²SCAN+rVV10 single point with band energies, 3 runs (3 atoms, 320 k-points): from 4 s (bands at 36 k-points) to 5 s (bands at 62 k-points) on 4 vCPUs, summing to 14 s.", "r²SCAN+rVV10+SOC single point with band energies (3 atoms, 196 k-points, bands at 13 k-points): 6 s on 4 vCPUs (Intel Xeon 6975P-C).", "The learned potential PET-MAD, first guess at the structure, which DFT may not use (3 atoms): 11 s on 4 vCPUs (AMD EPYC).", "r²SCAN+rVV10 single point, 6 runs (3 atoms): from 6 s (144 k-points, spin-polarised) to 10 s (264 k-points) on 4 vCPUs, summing to 45 s.", "r²SCAN+rVV10 relaxation, 4 runs (3 atoms): from 5 s (144 k-points, 2 steps) to 13 s (288 k-points, 7 steps) on 4 vCPUs (Intel Xeon), summing to 36 s.", "r²SCAN+rVV10 relaxation (99 atoms, 2×2×2 k-mesh, 7 steps): 8.5 min on 16 vCPUs (Intel Xeon).", "r²SCAN+rVV10 single point with band energies, 5 runs (3 atoms): from 5 s (320 k-points, bands at 12 k-points) to 8 s (320 k-points, bands at 190 k-points) on 4 vCPUs (Intel Xeon), summing to 31 s.", "r²SCAN+rVV10 single point with band energies (99 atoms, 1 k-point, bands at 17 k-points): 4.5 min on 16 vCPUs (Intel Xeon).", "The learned potential PET-MAD, relaxations of the shaken end members, with the choice of their supercell (99 atoms): 61 s on 4 vCPUs (AMD EPYC).", "HSE06 single point with band energies, 4 runs (3 atoms, bands at 7 k-points): from 14 s to 26 s (both of those: 33 k-points) on 16 vCPUs (Intel Xeon), summing to 72 s.", "icet and the learned potential PET-MAD, search for a special quasirandom structure, and its relaxation to start DFT from (99 atoms): 42 s on 4 vCPUs (AMD EPYC).", "r²SCAN+rVV10+SOC single point with band energies, 2 runs (3 atoms, 33 k-points, bands at 7 k-points): 10 to 11 s each on 4 vCPUs (Intel Xeon).", "r²SCAN+rVV10+SOC single point with band energies (99 atoms, 1 k-point, bands at 2 k-points): 4.7 min on 16 vCPUs (Intel Xeon).", "HSE06 single point with unfolded bands (99 atoms, 1 k-point, bands at 7 k-points): 2.9 h on 32 vCPUs (Intel Xeon).", "Together these used 97 vCPU-hours.", "Of these, the runs added for a random alloy's supercell (methods run: r²SCAN+rVV10, a learned potential, HSE06, r²SCAN+rVV10+SOC) used 97 vCPU-hours.", "A calculation may also rest on runs that weren't added for it.", "Its runs, timed or not, include those on its pure end members."]}}